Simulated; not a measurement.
{"formula": "V2RuSi", "space_group": "Ama2", "property": "electric field gradients and quadrupole couplings", "method": {"name": "r²SCAN", "program": "dft", "known_error": "In our tests on 74 crystals, 83 quadrupole couplings of various elements lay typically 10% from the measured ones, and within 25% four times in five, though small ones can be far off."}, "notes": ["The gradients are for atoms at rest. Vzz is the tensor's principal value of largest size. A coupling is the size of eQVzz/h, for the isotope's tabulated quadrupole moment Q (Stone, IAEA, INDC(NDS)-0833, 2021). A site's number counts its element's sites in the structure's order."], "caution": "Some of these results are doubtful; see the notes after them.", "values": {"sites": {"V1": {"Vzz_1e21_V_per_m2": 1.43, "asymmetry": 0.2, "Vzz_axis": "along a (towards a neighbouring V)", "isotope": "51V", "quadrupole_coupling_size_MHz": 1.8, "highest_NQR_line_MHz": 0.383}, "V2": {"Vzz_1e21_V_per_m2": -0.73, "asymmetry": 0.07, "Vzz_axis": "towards a neighbouring Si", "isotope": "51V", "quadrupole_coupling_size_MHz": 0.924, "highest_NQR_line_MHz": 0.198}, "Ru": {"Vzz_1e21_V_per_m2": 6.82, "asymmetry": 0.2, "isotope": "101Ru", "quadrupole_coupling_size_MHz": 75.9, "highest_NQR_line_MHz": 22.6}, "Si": {"Vzz_1e21_V_per_m2": 0.91, "asymmetry": 0.35}}}, "structure": {"cell": {"a": 4.597, "b": 6.676, "c": 6.642}, "sites": [["V", "4a", 0, 0, 0], ["V", "4b", 0.25, 0.117, 0.3747], ["Ru", "4b", 0.25, 0.3679, 0.123], ["Si", "4b", 0.25, 0.25, 0.7454]], "relaxed_in": "r²SCAN", "starting_structure": "a guess, made by putting other elements into another crystal's structure, and relaxing or resizing it with learned potentials"}, "ground_state": {"method": "r²SCAN", "program": "dft", "energy_above_hull_meV_per_atom": 12, "magnetic_order": "none"}, "notes_on_the_results": {"notes": ["By Löwdin's projections, V1's d orbitals hold 4.08 electrons, and dxy + dx²−y² − (dxz + dyz)/2 − dz² is −0.25, with z along the axis of Vzz; V2's d orbitals hold 4.01 electrons, and dxy + dx²−y² − (dxz + dyz)/2 − dz² is −0.07, with z along the axis of Vzz. These counts move charge from anions to cations, so they compare only between sites with like neighbours, and to about 0.03 electron. A positive imbalance makes Vzz more positive, but uneven p orbitals, which aren't counted, often outweigh it.", "At Ru and Si, a coarser mesh of k-points may change the gradient by up to a quarter, or by 0.04 × 10²¹ V/m² where it is small."]}, "run_times": {"this_property": ["r²SCAN single point with electric field gradients, 2 runs (8 atoms): 16 s (1,764 k-points) and 32 s (3,888 k-points) on 16 vCPUs (AMD EPYC).", "r²SCAN single point (8 atoms, 864 k-points): 41 s on 4 vCPUs (AMD EPYC).", "Together these used 16 vCPU-minutes."]}}